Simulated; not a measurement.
{"formula": "Cd2As2O7", "space_group": "C2/m", "property": "effective masses", "method": {"name": "r²SCAN without spin–orbit coupling or phonons, as the bare bands' conductivity masses, averaged over each edge's carriers at 300 K", "program": "The DFT code and BoltzTraP2 26.3.1", "known_error": "In our tests against HSE06 with spin–orbit coupling, r²SCAN's mean masses were 8% off for the electrons of 12 semiconductors and 13% off for the holes of nine, which were mostly too light."}, "notes": ["A carrier's mass is the harmonic mean over directions.", "The distance to the next band is the least at one k-point, among the states within 0.1 eV of the edge.", "Coordinates of k are in the reciprocal axes of the conventional cell.", "The remaining notes are on the crystal's structure and ground state.", "A real form can lie above another if it is made at high pressure or temperature. DFT can also misrank two forms, as r²SCAN puts rutile above anatase, and hcp Co above bcc.", "The gap in r²SCAN is typically 20 to 30% too narrow, by our tests."], "caution": "The crystal's structure or ground state is in some doubt; see the notes after the results.", "structure": {"cell": {"a": 7, "b": 9.067, "c": 4.871, "beta": 101.73}, "sites": [["Cd", "4g", 0, 0.3039, 0], ["As", "4i", 0.227, 0, 0.41], ["O", "2c", 0, 0, 0.5], ["O", "4i", 0.3853, 0, 0.7168], ["O", "8j", 0.2355, 0.1544, 0.2236]], "relaxed_in": "r²SCAN", "starting_structure": "a measured one from the Crystallography Open Database"}, "values": {"electron_mass_mₑ": 0.31, "electron_masses_by_direction_mₑ": {"at 5° from the normal to the bc plane": 0.3, "across that direction": 0.32}, "electron_density_of_states_mass_mₑ": 0.31, "effective_density_of_conduction_states_at_300_K_per_cm3": 4.3e+18, "conduction_bottom_at": "Γ", "distance_to_the_next_conduction_band_eV": 4.33, "hole_mass_mₑ": 1.7, "hole_masses_by_direction_mₑ": {"along b": 1.0, "at 19° from [101]": 1.4, "at 2° from [10−1]": 8.9}, "hole_density_of_states_mass_mₑ": 2.8, "effective_density_of_valence_states_at_300_K_per_cm3": 1.2e+20, "valence_top_at": "zone-boundary point k = (0, 0, 0.5)", "distance_to_the_next_valence_band_eV": 0.31}, "ground_state": {"method": "r²SCAN", "program": "dft", "energy_above_hull_meV_per_atom": 7, "magnetic_order": "none"}, "notes_on_the_results": {"notes": ["The remaining notes are on the crystal's structure and ground state.", "The crystal lies 7 meV per atom above another structure of this formula, one built by analogy with a form of Cd₂V₂O₇, in space group P-1."]}, "run_times": {"this_property": ["r²SCAN single point with band energies (11 atoms, 60 k-points, bands at 116 k-points): 17 s on 4 vCPUs (AMD EPYC).", "r²SCAN single point with band energies, 4 runs (11 atoms, 60 k-points): from 8 s (bands at 256 k-points) to 13 s (bands at 320 k-points) on 16 vCPUs (AMD EPYC), summing to 43 s.", "BoltzTraP2, band interpolation and Boltzmann transport (11 atoms, 4 bands, 631 irreducible k-points): 9 s on 4 vCPUs (AMD EPYC).", "Together these used 13 vCPU-minutes."]}}